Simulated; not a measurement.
{"formula": "Ga3AlN4", "space_group": "P-43m", "property": "point defect", "of": {"defect": "Ga on Al's site"}, "method": {"name": "r²SCAN supercell at one k-point, searched from several starting structures in PBEsol, corrected for its size, and set against HSE06's band edges", "program": "VASP 6.6.1, with our DFT code for the band edges and the permittivity, and pydefect 0.10.1 for the correction", "known_error": "This sort of defect wasn't checked systematically, but donors' levels deeper than 0.1 eV were 0.4 eV from measured ones on average, and anion vacancies' 0.6 eV; formation energies were 0.5 eV off for Schottky and Frenkel pairs, nearly all in halides, and a like calculation of neutral oxygen vacancies was 0.8 eV off."}, "notes": ["N₂ is taken as no richer than at 1000 K and 1 bar, and all else is at 0 K.", "An electron that might trap itself beside it wasn't sought. Only the nearest neighbours are listed, so longer bonds may be left out. HSE06 often makes so wide a gap too narrow, by a few tenths of an eV or, in the widest, by over 2 eV, so levels may lie further from one edge or both than is given, and one just inside the true gap may be missed. The edges' error also passes into the formation energies of charged states, and of those with a shallow or localised carrier.", "The remaining notes are on the crystal's structure and ground state.", "The gap in r²SCAN is typically 20 to 30% too narrow, by our tests."], "caution": "Some of these results are doubtful; see the notes after them.", "structure": {"cell": {"a": 4.466}, "sites": [["Ga", "3c", 0, 0.5, 0.5], ["Al", "1a", 0, 0, 0], ["N", "4e", 0.2447, 0.2447, 0.2447]], "relaxed_in": "r²SCAN", "starting_structure": "a calculated one from the Open Quantum Materials Database"}, "values": {"host_band_gap_eV": 3.63, "stable_charges": [0], "transition_levels": [], "formation_energy_with_fermi_level_at_valence_band_top_eV": {"0": 0.04}, "formation_energy_with_fermi_level_in_mid_gap_eV": 0.04, "growth_for_these_energies": {"favours_the_defect": "most", "chemical_potentials_from_elements_at_0_K_eV": {"Ga": 0.0, "Al": -1.96}, "in_equilibrium_with": ["the phases into which the crystal would decompose, in its place", "solid GaN from the Materials Project"]}}, "ground_state": {"method": "r²SCAN", "program": "our DFT code", "energy_above_hull_meV_per_atom": 12, "magnetic_order": "none"}, "notes_on_the_results": {"notes": ["Charges from +2 to −2 were calculated, in a supercell of 72 atoms whose images lie 10.0 Å apart. There, at one mean-value k-point, away from Γ, VASP relaxed 13 defect structures with PBEsol, and then, with r²SCAN, the best at each charge that the defect held. A relaxation stops, often at its first step in the second functional, once it is predicted to gain under 4 meV more in the first or 8 meV in the second, and that gain is counted. One that runs out of steps may have up to 50 meV left. The size correction (after Kumagai and Oba) uses a static permittivity of 9.4.", "Aligned by the mean electrostatic potential, HSE06's valence-band top lies 0.59 eV below r²SCAN's, and its conduction-band bottom 0.24 eV above r²SCAN's, whose gap is 2.80 eV with the supercell's settings. Unless it is said below, a deep level stays put while those edges move, so its depth changes by that edge's shift.", "The defect is neutral at every Fermi level, with no level in the gap.", "At a charge of 0, it has 4 N at 1.96 Å, where Al had 4 N at 1.89 Å.", "These energies put the crystal 12 meV per atom above its competing phases of other formulas, which is within the functional's error, so it is taken as level with them, which narrows the chemical potentials' range or fixes them.", "With the Fermi level at the valence-band top, the formation energy is 2.23 eV at a charge of +2. By these runs that charge is never stable, and in a larger cell the defect may not keep it.", "The remaining notes are on the crystal's structure and ground state.", "Another structure of this formula, one from the Materials Project in space group Pm, lies 8 meV per atom below the crystal."]}, "run_times": {"this_property": ["Our DFT code, r²SCAN single point (8 atoms, 5×5×5 k-mesh): 5 s on 4 vCPUs (AMD EPYC).", "Our DFT code, HSE06 single point (8 atoms, 5×5×5 k-mesh): 6 s on 16 vCPUs (AMD EPYC).", "Our DFT code, r²SCAN single point with band energies (8 atoms, 256 k-points, bands at 4 k-points): 6 s on 4 vCPUs (AMD EPYC).", "Our DFT code, r²SCAN DFPT Γ-point phonons, permittivity and Born charges with their ground state (8 atoms, 256 k-points, further k-points of its own for the field's response): 11 s on 16 vCPUs (AMD EPYC).", "pydefect, finite-size charge corrections, 14 runs: 2 to 3 s each on 4 vCPUs (AMD EPYC), summing to 29 s.", "Its runs, timed or not, include those on the perfect crystal, and any on an element, but not those behind its hull of competing phases."]}}